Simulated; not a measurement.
{"formula": "CuMg2InSe4", "space_group": "Cm", "property": "lattice thermal conductivity", "of": {"temperature_K": 300}, "method": {"name": "the phonons' Boltzmann equation with three-phonon, four-phonon and isotope scattering, and wave-like tunnelling between branches, on forces from r²SCAN+rVV10", "program": "The DFT code, phono3py 4.13 and FourPhonon 1.3, with our own scripts for the force constants", "known_error": "In our test of r²SCAN near 300 K on 44 crystals that are bonded in three dimensions, it lay typically 13% above single crystals' measured values and 50% above polycrystals', and one in ten was off by a factor of 2."}, "notes": ["The crystal is taken as perfectly ordered, and any mixing of its elements on one kind of site, as in a solid solution, would usually lower the conductivity, and greatly if their masses differ widely.", "The conductivity is a mean over directions, for the perfect lattice as it is at 0 K, whether or not that survives to this temperature.", "The force constants were fitted to the forces in 178 randomly displaced supercells, without the long-range forces of Born charges, for which the crystal's gap in r²SCAN+rVV10 is too narrow.", "The strongest bonds set the cubic forces' share, which says little of a loosely held atom.", "The carriers' medians are weighted by the heat that each mode carries, and that of the free path needn't be the product of the other two. These medians follow whichever modes still carry the heat, so more scattering can raise them.", "Branches are counted from the lowest at each wavevector.", "The phonons' mesh has 1,350 wavevectors, and a listed mode's share of the heat is that of all its equivalent wavevectors together. The modes nearest Γ also stand for the longer waves that the mesh misses, so their shares, and those of the lowest frequencies, depend on the mesh. The four-phonon rates are sampled at random, so the lifetime and share of a mode that is scattered mostly that way can be far off.", "Tunnelling between branches is in the conductivity, and is left out of the shares of the heat and of the medians.", "The grains' walls are taken to scatter every phonon. The values by axis within one grain have the bulk crystal's tunnelling.", "An element's sites are numbered in the order in which the structure lists them.", "Wavevectors q are in the reciprocal axes of the conventional cell.", "The remaining notes are on the crystal's structure and ground state.", "r²SCAN+rVV10 puts Cu's and Ag's filled d levels too high, so such a compound's gap is typically 0.6 to 1.1 eV too narrow, and can close."], "values": {"conductivity_W_per_m_K": 4.0, "conductivity_by_axis_W_per_m_K": {"a": 4.0, "b": 4.6, "c": 3.5}, "isotopically_pure_conductivity_W_per_m_K": 4.1, "conductivity_in_100_nm_grains_W_per_m_K": 2.4, "conductivity_by_axis_within_one_100_nm_grain_W_per_m_K": {"a": 2.0, "b": 3.0, "c": 2.2}, "frequency_below_which_heat_is_carried_in_100_nm_grains_cm-1": {"50%": 48, "90%": 95}, "percent_of_heat_by_the_lowest_three_branches_in_100_nm_grains": 56, "lattice_thermal_diffusivity_mm2_per_s": 2.6, "isochoric_heat_capacity_MJ_per_m3_K": 1.55, "heat_carriers": {"median_free_path_nm": 61, "median_speed_km_per_s": 1.8, "median_lifetime_ps": 29, "percent_of_heat_capacity_that_carries_half_the_heat": 0.95}, "frequency_below_which_heat_is_carried_cm-1": {"50%": 32, "90%": 84}, "percent_of_heat_by_frequency_cm-1": {"0 to 10": 3, "10 to 20": 19, "20 to 30": 24, "30 to 40": 14, "40 to 50": 10, "50 to 60": 7, "60 to 70": 5, "70 to 80": 5, "80 to 90": 4, "90 to 100": 3, "over 100": 4}, "percent_of_heat_by_branch": {"1": 25, "2": 30, "3": 17, "4": 3, "5": 4, "6": 4, "7 to 24": 17}, "modes_that_carry_the_most_heat": [{"branch": 2, "at": "q = (1/5, 0, 0)", "equivalent_wavevectors": 2, "frequency_cm-1": 10, "speed_km_per_s": 2.0, "lifetime_ps": 540, "percent_of_heat": 2.9}, {"branch": 3, "at": "q = (1/5, 0, 0)", "equivalent_wavevectors": 2, "frequency_cm-1": 21, "speed_km_per_s": 4.3, "lifetime_ps": 100, "percent_of_heat": 2.5}, {"branch": 3, "at": "q = (0, 1/15, 0)", "equivalent_wavevectors": 2, "frequency_cm-1": 23, "speed_km_per_s": 4.1, "lifetime_ps": 86, "percent_of_heat": 2.2}, {"branch": 2, "at": "q = (1/5, 1/15, 0)", "equivalent_wavevectors": 4, "frequency_cm-1": 16, "speed_km_per_s": 2.1, "lifetime_ps": 170, "percent_of_heat": 1.9}, {"branch": 2, "at": "q = (2/9, 0, −1/9)", "equivalent_wavevectors": 2, "frequency_cm-1": 13, "speed_km_per_s": 2.2, "lifetime_ps": 260, "percent_of_heat": 1.9}, {"branch": 3, "at": "q = (1/45, 0, −1/9)", "equivalent_wavevectors": 2, "frequency_cm-1": 23, "speed_km_per_s": 4.0, "lifetime_ps": 69, "percent_of_heat": 1.6}, {"branch": 1, "at": "q = (1/5, 0, 0)", "equivalent_wavevectors": 2, "frequency_cm-1": 9, "speed_km_per_s": 1.7, "lifetime_ps": 400, "percent_of_heat": 1.6}, {"branch": 3, "at": "q = (1/5, 1/15, 0)", "equivalent_wavevectors": 4, "frequency_cm-1": 30, "speed_km_per_s": 3.8, "lifetime_ps": 41, "percent_of_heat": 1.5}], "heat_capacity_weighted_anharmonic_linewidth_percent_of_frequency": 2.3, "cubic_forces_at_classical_thermal_displacements_percent_of_harmonic": 23, "four_phonon_percent_of_heat_carrying_phonons_scattering": 17, "tunnelling_percent_of_conductivity": 2}, "structure": {"cell": {"a": 15.263, "b": 4.158, "c": 7.186, "beta": 118.16}, "sites": [["Cu", "2a", 0, 0, 0], ["Mg", "2a", 0.247, 0, 0.587], ["Mg", "2a", 0.743, 0, 0.0988], ["In", "2a", 0.4896, 0, 0.5177], ["Se", "2a", 0.1809, 0, 0.194], ["Se", "2a", 0.4372, 0, 0.809], ["Se", "2a", 0.6842, 0, 0.6994], ["Se", "2a", 0.9367, 0, 0.2609]], "relaxed_in": "r²SCAN+rVV10", "starting_structure": "a calculated one, made by putting other elements into a structure from the Materials Project or the Crystallography Open Database and relaxing it with the learned potential PET-OMat"}, "ground_state": {"method": "r²SCAN+rVV10", "program": "dft", "energy_above_hull_meV_per_atom": 45, "magnetic_order": "none"}, "notes_on_the_results": {"notes": ["The conductivity would be 22% higher without four-phonon scattering, and 1% lower in the relaxation-time approximation.", "Our own correction for the longest sound waves, which phono3py's mesh samples poorly, gives 12% of the conductivity.", "Tunnelling isn't calculated again for the mean values without four-phonon scattering, with one isotope of each element and in grains, but is held at 0.10 W/(m K).", "By the fitted force constants, the lowest optical mode at Γ is 44 cm⁻¹, moving the atoms mostly along b, with 55% of its kinetic energy on Se (28% on Se2 and 16% on Se3) and 36% on Cu; and the lowest mode of the waves that double the cell, at the zone-boundary point q = (1, 0, 0), is 32 cm⁻¹, moving the atoms mostly along b, with 46% of its kinetic energy on Se (27% on Se2 and 17% on Se4), 27% on Cu and 26% on In. Under 40 cm⁻¹ the fit can be off by tens of cm⁻¹, and can hide a weak instability.", "A separate calculation of its harmonic spectrum, by frozen waves, found no imaginary mode at its own wavevectors."]}, "run_times": {"this_property": ["Drawing of randomly displaced supercells: 1 s on 4 vCPUs (Intel Xeon).", "r²SCAN+rVV10 single point, 182 runs: from 15 s (24 atoms, 36 k-points) to 1.7 min (40 atoms, 50 k-points) on 16 vCPUs (AMD EPYC), summing to 96 min.", "phono3py and FourPhonon, phonon Boltzmann transport with three-phonon scattering and randomly sampled four-phonon processes, after a fit of force constants to given forces (8 atoms, 1,350 three-phonon q-points): 7.1 min on 16 vCPUs (AMD EPYC).", "Together these used 27 vCPU-hours."]}}